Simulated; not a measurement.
{"formula": "MnFeIr2", "space_group": "P4/mmm", "property": "magnetocrystalline anisotropy and orbital moments", "method": {"name": "r²SCAN with spin–orbit coupling, in the projected form, by second variation, summed by tetrahedra", "program": "dft", "known_error": "On 20 ferromagnetic metals in our tests, given their measured structures and orders, it had the measured easy direction for 16 and the anisotropy constant within a factor of two for 10, but another order can reverse its sign. r²SCAN has no unique form for spins that can tilt. On 60 random magnets with small cells, in the DFT code but with smearing, older PAW data and coarser k-meshes, the spin–orbit part in its multicollinear form, which we trust less, differed from the projected form's by a median of 21%, and had the other sign for 6. In the projected form, second variation came within 10% of self-consistent runs for 56 of the 58 of those that had both."}, "notes": ["In the calculated order, spins are opposed in all of the Fe–Mn pairs at 2.76 Å and in none of the Fe–Fe pairs at 3.54 Å. The real crystal's pattern can be another.", "With so heavy an element, second variation can be a third off a self-consistent result.", "The anisotropy is for 0 K, and includes the dipolar energy. We haven't tested the orbital moments against measurements.", "The remaining notes are on the crystal's structure and ground state.", "r²SCAN puts the magnetic metals Cr, Fe and Co too low in energy beside many of their compounds, so one that has been made can seem unstable, most of all where that element is among its competing phases.", "r²SCAN can give a metal moments that are too large, or that the real one lacks, and can choose the wrong order."], "structure": {"cell": {"a": 3.908, "c": 3.54}, "sites": [["Mn", "1a", 0, 0, 0], ["Fe", "1c", 0.5, 0.5, 0], ["Ir", "2e", 0, 0.5, 0.5]], "relaxed_in": "r²SCAN", "starting_structure": "a calculated one from the Alexandria database"}, "values": {"anisotropy_constant_MJ_per_m3": -0.94, "anisotropy_energy_meV_per_magnetic_atom": -0.16, "easy_plane_at_right_angles_to": "c", "direction_is_clear_of_the_k_point_error": true, "spin_magnetisation_T": 0.14, "orbital_moments_μB": {"spins along c": {"Mn": 0.047, "Fe": 0.088, "Ir": 0.086}, "spins along a": {"Mn": 0.064, "Fe": 0.098, "Ir": 0.114}}}, "ground_state": {"method": "r²SCAN", "program": "dft", "energy_above_hull_meV_per_atom": 43, "magnetic_order": "ferrimagnetic"}, "notes_on_the_results": {"notes": ["Spin–orbit coupling is added to the collinear state by second variation. In r²SCAN the spin moments within atomic spheres are Mn −3.47, Fe 3.30, Ir 0.45 μB. The magnetic atoms are taken to be those of Mn and Fe.", "The spins lie in the plane at right angles to c. Along c they cost 0.158 meV per magnetic atom more, so K = −0.94 MJ/m³, to within about 0.21 from the k-points and how they are summed.", "In meV per magnetic atom, the energy along a less that along c is made of −0.265 from spin–orbit coupling in second variation with smearing, +0.033 from removing the smearing and +0.074 from the dipolar fields between the atoms (without a sample's shape). Half the change in each element's spin–orbit energy is Mn +0.010, Fe −0.307, Ir −0.161. That splits what two elements cause together equally between them, and would add up to the first part if second order were exact. Here the shares add up to −0.459, which is far from it, so they are at best a rough guide to which element causes the anisotropy.", "Orbital moments are means over a site's atoms, projected on orthogonalised (Löwdin) atomic orbitals, in second variation, and positive where parallel to the atom's spin.", "The anisotropy field 2|K|/M would be 17.1 T, but no field, magnetic hardness or energy product is given as a value where μ₀M is under 0.2 T.", "The dipolar part is summed over the spin density of the run without spin–orbit coupling. It leaves out each atom's field on itself, taking an atom to be all the points that lie nearest to it. With touching spheres as the atoms, it would be +0.073 meV per magnetic atom, in place of +0.074.", "In its projected form, r²SCAN sees the spin density only along the direction that is being tested, so a tilt of the spins away from that direction has no exchange field.", "By the DFT code's own check, second variation's spin–orbit part may be off even in sign, through terms of higher order in the coupling or too coarse a k-mesh.", "The finest k-mesh has 18,522 points. The directions' energies are summed on it by tetrahedra, which have no smearing but converge more slowly with the k-mesh. The density, the spin and orbital moments and the elements' shares have a Gaussian smearing of 0.1 eV. The PAW data and the cutoff, of 627 eV, are the defaults of the DFT code."]}, "run_times": {"this_property": ["r²SCAN single point (4 atoms, 686 k-points, spin-polarised): 13 s on 4 vCPUs (Intel Xeon).", "NumPy and SciPy, dipolar sum over the spin density: 2 s on 4 vCPUs (Intel Xeon).", "r²SCAN single point with force-theorem magnetic anisotropy, continued from the converged state, 2 runs (4 atoms, 686 k-points, spin-polarised): 1.8 min (5,488-point k-mesh for the non-self-consistent bands) and 3.1 min (18,522-point k-mesh for the non-self-consistent bands) on 4 vCPUs (Intel Xeon).", "Together these used 21 vCPU-minutes."]}}